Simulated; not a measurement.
{"formula": "Tl2CuBr4", "space_group": "P4/mmm", "property": "orbital make-up of the electronic states", "method": {"name": "r²SCAN+U+rVV10 (U = 3 eV on Cu), with Löwdin's projections of the states", "program": "our DFT code", "known_error": "In our tests on eleven compounds of Cr to Ni, VASP's U, which acts on other orbitals than our DFT code's, gave the d states 1 to 9 points more of the valence edge, in one made the lowest empty state another band's, and moved the d states' centre up by up to 0.4 eV and the anion's p down by up to 0.6 in the five where those were compared, while another choice of orbitals often changes a share by 10 to 60% of itself."}, "notes": ["Our DFT code projects the states on free atoms' orbitals, made orthogonal by Löwdin's method, and our own script averages over energy, so counts and shares are approximate.", "A shell's centre is the mean energy of the middle 80% of its filled states, over all its element's atoms, and its marks are the means around their 10% and 90% points. Its count includes its share of the bonds, so a formally empty shell has one too.", "Energies are from the valence-band top, and states are counted down to −12 eV, or −17 for Tl 6s, Tl 6p and Br 4p. A shell may have gaps between its marks, so its centre is a mean and needn't be a level. Weight in a distant band can pull a mark far out, and the centre too.", "The U lowers the filled states of the shell that it acts on and raises the empty ones, so these figures depend on its size.", "The shares of the highest filled and the lowest empty state are means over any states that are degenerate with them. Those within 0.3 eV can differ, since a flatter band nearby can outweigh that state.", "The rest of the states lies in shells that aren't named, such as most elements' outer s, or in no orbital, as between the atoms. Most metals' empty p shells aren't projected on, so their neighbours' counts and shares take in part of that weight.", "These states are calculated without spin–orbit coupling, which would split Br 4p and Tl 6p.", "The remaining notes are on the crystal's structure and ground state.", "A non-collinear magnetic order, of which none was calculated, may be lower.", "In our tests on five chlorides and bromides, the gap in r²SCAN with a U was up to 1.5 eV too narrow.", "r²SCAN+U+rVV10 can choose the wrong magnetic order, or give one to a crystal that really has none.", "Where Cu is beyond divalent, the gap and the moments can be false: r²SCAN with a U gave both to LaCuO₃, whose films are paramagnetic metals (Wang et al., arXiv:2504.07369, 2025)."], "caution": "The crystal's structure or ground state is in some doubt; see the notes after the results.", "values": {"filled_shells": {"Tl 6s": {"electrons_per_atom": 2.0, "centre_eV": -3.46, "lower_mark_eV": -5.0, "upper_mark_eV": -0.5}, "Tl 6p": {"electrons_per_atom": 0.8, "centre_eV": null, "lower_mark_eV": null, "upper_mark_eV": -1.2}, "Cu 3d": {"electrons_per_atom": 9.5, "centre_eV": -3.71, "lower_mark_eV": -4.9, "upper_mark_eV": -2.4}, "Br 4p": {"electrons_per_atom": 5.4, "centre_eV": -2.01, "lower_mark_eV": -4.2, "upper_mark_eV": -0.6}}, "shares_within_0.3_eV_of_the_valence_band_top_percent": {"Br 4p": 72, "Tl 6s": 24, "Cu 3d": 3, "Tl 6p": 1, "the rest": 1}, "shares_within_0.3_eV_of_the_conduction_band_bottom_percent": {"Br 4p": 57, "Cu 3d": 40, "Tl 6p": 1, "the rest": 2}, "shares_of_the_highest_filled_state_percent": {"Br 4p": 56, "Tl 6s": 41, "Cu 3d": 3, "the rest": 1}, "shares_of_the_lowest_empty_state_percent": {"Br 4p": 55, "Cu 3d": 41, "Tl 6p": 2, "the rest": 2}}, "structure": {"cell": {"a": 7.419, "c": 4.233}, "sites": [["Tl", "2e", 0, 0.5, 0.5], ["Cu", "1a", 0, 0, 0], ["Br", "4j", 0.2311, 0.2311, 0]], "relaxed_in": "r²SCAN+U+rVV10 (U = 3 eV on Cu)", "starting_structure": "a calculated one, made by putting other elements into a structure from the Materials Project or the Crystallography Open Database and relaxing it with the learned potential PET-OMat"}, "ground_state": {"method": "r²SCAN+U+rVV10", "program": "our DFT code", "energy_above_hull_meV_per_atom": 43, "magnetic_order": "antiferromagnetic"}, "notes_on_the_results": {"notes": ["Part of Tl 6p lies far down, among the s bands, which pull its lower mark down to −14.5 eV, and can pull its centre too, which comes out at −4.38 eV, so neither is given as a value.", "The remaining notes are on the crystal's structure and ground state.", "The electrons with a U may settle in several states, and this is the lowest that a search found in this cell."]}, "run_times": {"this_property": ["Our DFT code, r²SCAN+U+rVV10 single point with density of states (14 atoms, 5×5×5 k-mesh, 9×9×9 k-mesh for the density of states, spin-polarised): 40 s on 16 vCPUs (Intel Xeon)."]}}